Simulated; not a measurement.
{"film": "CoSi2", "face": "CoSi₂(110)", "precursor": "Co(EtCp)2", "co_reactants": ["SiH4"], "abbreviations": {"EtCpH": "1-ethylcyclopentadiene, C7H10", "EtCp": "ethylcyclopentadienyl, C7H9"}, "about": "A calculated cycle of thermal atomic layer deposition (ALD), in growth on one face of the film itself, so it says nothing of nucleation on another material. Its values are calculated, and use a measurement only where they say so. The precursor and the process may never have been tried, and volatility wasn't calculated. * marks an adsorbed species, (g) a gas and (s) a solid. Formulas show which atoms are joined, and no multiple bonds.", "caveat": "In rev-vdW-DF2's tests of this slab with Cl, CO and an adatom, a finer k-mesh than the energies' moved an energy of adsorption by up to 0.03 eV (1.8%), a wider cell (where the site was the same) by 0.02 eV (1.3%), and more held layers by 0.03 eV (1.8%), where the percentages are of those energies' mean size.", "series": ["Thermal ALD on CoSi₂(110) with SiH4, in which the metal's precursor changes", "Thermal ALD on CoSi₂(110) from Co(EtCp)2, in which the co-reactant changes", "Thermal ALD from Co(EtCp)2 and SiH4, in which the film or its face changes"], "conditions": "Co(EtCp)2 at 10 Pa for 2 s, then SiH4 at 100 Pa for 10 s, each followed by 5 s in vacuum.", "method": {"slab": "The slab was cut from the crystal at rev-vdW-DF2's lattice (a = 5.349 Å), and is 7.6 Å thick, with its lowest 60% of atoms held and Co and Si outermost. In rev-vdW-DF2 its surface energy is 16% above that of the lowest face that was tried, (111), at chemical potentials midway between those of the film's equilibria with its two neighbouring solids.", "dft": "Plane-wave PAW DFT in our DFT code. Each adsorbed fragment and each step was calculated alone on a slab about 11 to 14 Å wide. Learned potentials proposed poses and paths, and rev-vdW-DF2 gave the structures and the adsorbates' harmonic vibrations. r²SCAN+rVV10, optB88-vdW and RPBE are single points on those. optB88-vdW is close kin to rev-vdW-DF2, so their agreement shows little. RPBE has no dispersion, and can leave a molecule unbound on those structures, which acts as a false barrier to its landing, so its kinetics means little for bulky precursors.", "network": "The steps were listed by rule: the loss of each ligand, the scissions of small fragments, chosen transfers of H and of ligands, and the ways to volatile products. A step outside that list may be faster. A metal complex or silane that any of our cycles doses is taken only in the pose in which it lands, even where a step makes it on the face. Some have a form that is lower by 0.2 to about 2 eV, so such a step can be far too slow. A larger ligand breaks down only by the one or two routes that a rough search with the learned potential PET-MAD found easiest, and takes H in one order. That choice matters: for one Ru precursor, adding other cycles' carbon fragments cut the growth 7 to 600 times, and the precursor's own deposition thousands of times.", "rates": "Harmonic transition-state theory, on the adsorbates' own modes less a saddle's lowest, with those under 50 cm⁻¹ raised to that, and ideal gases with their full entropy. There's no tunnelling, and equivalent paths count once. Diffusion and a molecule's landing in its adsorbed state are assumed to have no barrier. An atom joins or leaves a solid, with no barrier, as a bare adatom. On a flat face a lone one usually lies well above the solid, so the last ligand may leave more easily at a real step or island. A metal atom can also do so with one of the face's O, as at a kink, and in a further run with one halogen. Either can give etching, which may or may not be real. Where DFT's layers of a compound film's own elements, or of Al or Zn, gather into islands, atoms also pass straight between those and the solids, which can speed etching as well as growth, though a step's values are a lone adatom's. Other atoms first have to leave theirs.", "simulation": "Our own mean-field rate equations, with 15 sites a nm² and nothing fitted to measurements, ran from the clean face for up to 100 cycles. Residues can go on building up for thousands, so even a growth that isn't marked as still changing may later fall, or stop. By-products never return, one with a metal, Si or B but no C or H leaves no faster than its vapour pressure in that functional allows (where it isn't also a reactant, and the calculated solids and 100 Pa of O2 can make it up; RPBE's is often many powers of ten above the others', and can give false etching), and the face keeps its structure. In a cycle, residues stay on top and block the face, and a solid that their chemical potentials favour is only noted. The precursor was also run by itself, on the steps that all its cycles on this face share, and once more with its metal's carbides, nitrides, oxides and phosphides free to grow and one atomic layer of the film within reach. Any carbon of its own can also become graphite, with no barrier, in a third such run, and in no other. In those three its own O, and its N except on a nitride, are crowded as its other fragments are. No other solid has a surface of its own, so the model can miss the growth of an oxide that ends a real window. The cycles ended sooner only where they repeated exactly, or were very slow to integrate. Any others are marked as still changing if their deposit varied by over 5% plus 0.005 atoms a nm² in the last 30, unless they swing. A swing's mean can depend on the time steps. The metal and each calculated compound of the film's two elements can grow, with no barrier to nucleation or to mixing, though a bare metal atom reaches a compound only through its pure solid, and one atomic layer of the earlier film can react in each cycle, or in the whole of a reactant's run by itself. Many windows rest on that depth. Si or B that nothing takes up stays adsorbed, so its dose limits itself by assumption. Bare foreign adatoms that are under 1e-20 a site name no solid, unless the face also holds islands of them, or bare carbon chains.", "crowding": "A fragment's binding weakens as in DFT's layers of it, or of one with the same two or more atoms other than H, and steeply beyond the densest, which a small cell can make too sharp for a large ligand. Any other, and NH3, is raised by the layer's spreading pressure times its van der Waals footprint, and if it's volatile by at most its binding. Any attraction in DFT's layers is left out, unless single atoms gather into islands. A gas with a calculated vapour pressure counts as volatile above 1e-4 Pa, a sharp switch that can itself start or stop the growth. Only this cycle's own layers lend their curves, so another cycle on this face may crowd the same fragment differently. A molecule that may lie on top of the layer takes almost no room, so one that evaporates slowly can pile up past a layer. A metal complex's saddle is raised as its reactants are, and any other by the mean of its two sides. There are no hydrogen bonds between unlike species, so NH3 and H2O are hindered too much. In 5678 of our rev-vdW-DF2 calculations of a fragment or a saddle in a layer of another, made after this rule was chosen, the mean rise was 0.52 eV, and 0.80 eV by this rule, whose mean error was 0.50 eV (77% of the rises' mean size). 40% of those layers were of O, CO, Cl or F, and 75% on pure metals. A full layer can jam, since a step's products need their whole size in it, which can give a false lack of growth. Growth can be very sensitive to those sizes: making one residue 7% smaller cut one cycle's a hundredfold, and giving fragments that differ only in H their own sizes, in place of one, moved some onsets by over 200 K, in several functionals alike. The model also assumes that H crowds only H, that bare metal atoms crowd only each other, that a co-reactant's own O, N, halogen, Si, B, Al or Zn species crowd only each other (but for O beside a halide or oxide precursor), and that all the rest crowd each other. In DFT's layers those groups do crowd each other. The assumption stands in for a real layer's defects and for reactions on top of it, so the groups' amounts can add up to more than a real face holds. One further run has a single group. Where a layer was calculated in two cells, and its lone fragment binds more strongly in the wider one than in the narrower, that gain is left out, as is any smaller repulsion."}, "checks_against_measurements": ["This model missed our pass mark against published processes (70% of each outcome right, and temperatures within 50 K, better than guessing their median and 75% in order). So did an earlier version, whose cases guided its changes. It ran at its own doses, on flat faces, and is fitted to no case, but wasn't built blind to any. Growth counted, self-limited or not, at any temperature that the paper tried, unless one foreign solid stayed favoured. The figures are rev-vdW-DF2's. Its new cases are too few for a pass. Of 6 processes that grew the metal, it grew it in 3, but all of those are just old cases with one more dose. In 6 that grew an oxide or a nitride, it grew no metal, but nothing else either. For 7 precursors, its temperatures of decomposition were a mean 219 K from the published ones (42% of the absolute temperature; +162 K with its sign), or 120 K (23%; +40 K) if their carbon can become graphite, against 85 K for guessing their median. Many of the published ones are only upper bounds, and one is disputed. On the old cases, which are no test of the changes, it grew the metal in 19 of the 24 that did (RPBE in 4, and rev-vdW-DF2 in 2 if every adsorbate crowds every other), and wrongly in 3 of the 11 that didn't. It was off by 78 K (16%; +58 K) in 18 lowest reported temperatures of growth, against 47 K for guessing, and by 267 K (50%; +255 K) in 8 of decomposition, or 126 K (24%; +37 K) with graphite, against 86 K. Temperatures outside 50 to 650 °C count as those ends, and without graphite 9 of the 15 precursors didn't decompose below 650 °C. Most of the processes that grew the metal burn the ligands of Ru, Rh or Ir, and none confirms the model's growth from a chloride, or of a silicide or an aluminide.", "The model also missed our pass mark on published processes for Co, Cu, Ni, Pt, W and four nitrides, with no silicide or aluminide among them. They were listed beforehand, but the model was then changed after runs on closely related cycles, and a few weren't calculated. In rev-vdW-DF2 it grew the metal in 13 of 15 that did (7 if every adsorbate crowds every other, and 4 in RPBE), though two of those were only a Cu precursor's own decomposition. The count stayed at 13 until more of nitrogen's steps were added, which made it 14, but that came after these results had been seen, so the gain is no test. It grew the metal in just 2 of 12 more that had been set aside as poorer tests. It grew a conducting nitride in 2 of 10 that did, and only from 450 °C. Of 28 that gave an oxide, another nitride or nothing, it wrongly grew the conductor in 11 (4 with that crowding), and nothing in 14. With O₂ or O₃ as the only co-reactant, all 12 processes of Co, Cu, Ni and W really gave oxides, but it gave the metal in 7. It was off by a mean 122 K (23% of the absolute temperature; +89 K with its sign) in 11 lowest reported temperatures of growth, most of all on the nitrides, against 79 K for guessing their median. In 11 temperatures of decomposition, many only bounds and none on Cu or Ni, it was off by 264 K (51%; +264 K), or 135 K (26%; +84 K) with graphite, against 66 K. Those figures count as 650 °C the 2 that didn't grow below that, and the 7 that didn't decompose (1 with graphite).", "Against the tabulated enthalpies of 26 whole reactions of 12 precursors (halides, carbonyls and RuO₄), for each molecule of precursor, the mean absolute error was 1.57 eV (47% of the mean size) in rev-vdW-DF2, 1.59 (47%) in r²SCAN+rVV10, 1.94 (57%) in optB88-vdW and 1.76 (52%) in RPBE. Every one was too far uphill in every method, so the methods' spread doesn't show this error. VASP repeated three of them in all but RPBE, and was a further 0.05 to 0.36 eV uphill (2% to 13% of the error). In rev-vdW-DF2, 93 differences between them of over 0.3 eV (5.1 on average) were 15% off, and 95% had the right sign. So rev-vdW-DF2 missed our pass mark (0.5 eV and 15%). For 3 that burn two precursors' ligands, the mean absolute error was 5.53 eV (8.9% of the mean size) in rev-vdW-DF2, 4.46 (7.1%) in r²SCAN+rVV10, 5.67 (9.1%) in optB88-vdW and 4.88 (7.8%) in RPBE. So rev-vdW-DF2 missed our pass mark (the same).", "Against 15 barriers of small molecules on Ru, Rh, Ir and NiAl, derived from measurements (three are those of functionals that match molecular beams, one of them RPBE), the mean absolute error was 0.41 eV (46% of the mean size) in rev-vdW-DF2, 0.50 (55%) in r²SCAN+rVV10, 0.35 (39%) in optB88-vdW and 0.16 (18%) in RPBE. On average rev-vdW-DF2 put the 7 from the gas 0.56 eV (77%) too low, the 5 splittings on the surface 0.29 eV (31%) too low and the 3 recombinations 0.28 eV (22%) too high. In rev-vdW-DF2, 29 differences between them of over 0.2 eV (0.87 on average) were 58% off, and 86% had the right sign. So rev-vdW-DF2 missed our pass mark (0.2 eV and 25%, with differences under 50% off and 85% right in sign). RPBE met it. Trends between faces are barely tested. No measured case had a halogen, a precursor or a large ligand, or was on Mo or a silicide.", "Against 9 binding energies of H, O and small molecules on Ru, Rh and Ir, derived from measurements, the mean absolute error was 0.33 eV (29% of the mean size) in rev-vdW-DF2, 0.49 (43%) in r²SCAN+rVV10, 0.33 (29%) in optB88-vdW and 0.29 (25%) in RPBE. In rev-vdW-DF2, all of them were too strong. RPBE's error is mostly that of NH₃ and two alkanes, which it binds too weakly or not at all. In rev-vdW-DF2, 7 differences between them of over 0.2 eV (0.61 on average) were 25% off, and 100% had the right sign. So rev-vdW-DF2 missed our pass mark (0.2 eV and 25%, with differences under 50% off and 85% right in sign). Trends between faces are barely tested. No measured case had a halogen, a precursor or a large ligand, or was on Mo or a compound."], "this_network": {"fragments": 58, "steps": {"with a saddle": 74, "with no saddle on their lowest proposed path": 1, "dropped, since a fragment of theirs falls apart by itself": 1}, "layers": 11}, "how_steps_are_given": "Each functional's list is the reaction energy and the barrier (electronic, in eV), and log10 of the rate constant per second at 200, 300 and 400 °C. All are for the bare face, and count from reactants that lie apart, so crowding changes them. A rate is the constant times each reactant's coverage, and a landing's is for one site at its dose's pressure. The bonds and the prefactor are rev-vdW-DF2's, and the prefactor goes with the electronic barrier at 300 °C. The lists of fastest steps rank only scissions, chosen transfers and desorption, and not additions or most other reverse steps, which may be faster.", "cycle": {"simulation": "rev-vdW-DF2's at 400 °C", "outcome": "no growth of CoSi2, with solid SiC favoured", "route": "A closed route for one unit of film, which doesn't run at any useful rate. It's pieced together from the commonest steps in any of that simulation's cycles, with a preference for taking up a co-reactant and for ordinary by-products.", "net": {"reaction": "Co(EtCp)2(g) + 2 SiH4(g) → CoSi2(s) + 2 cyclo[C(CHCH3)CHCHCHCH](g) + 5 H2(g)", "electronic energy, and free energy at 200, 300 and 400 °C with each gas at 1 bar, in eV": {"rev-vdW-DF2": [0.23, -2.56, -3.05, -3.56], "r²SCAN+rVV10": [0.75, -2.03, -2.52, -3.03], "optB88-vdW": [0.47, -2.31, -2.81, -3.31], "RPBE": [0.25, -2.53, -3.03, -3.54]}, "agreement": "The functionals agree on the sign at 300 °C, where they differ by up to 0.53 eV, or 19% of its mean size.", "by_other_methods": {"about": "Enthalpy at 298 K, partly from measurement. The gases and the solid's free atoms are in each method, in Gaussians, with rev-vdW-DF2's vibrations. The atoms condense by their elements' measured enthalpies of sublimation (CRC Handbook, 2000), and a compound forms from its elements in rev-vdW-DF2. It has no spin–orbit coupling, whose lowering of a heavy atom would put deposition further downhill. No rate or simulation uses it. Against the tabulated enthalpies of 12 reductions of gaseous halides and oxides by H₂, the mean absolute error was 0.46 eV (20% of the mean size) in ωB97M-V, 0.55 (23%) in ωB97M(2) and 0.35 (15%) in CCSD(T). So ωB97M-V missed our pass mark (0.5 eV and 15%). On the 26 reactions by which the slabs' methods were checked, the mean absolute error was 0.72 eV (21% of the mean size) in ωB97M-V, 0.85 (25%) in ωB97M(2) and 0.32 (9.4%) in CCSD(T). On the 3 that burn ligands, the mean absolute error was 1.68 eV (2.7% of the mean size) in ωB97M-V, 1.68 (2.7%) in ωB97M(2) and 0.32 (2.1%) in CCSD(T) (on the 1 that gave a value). No scored case had Rh or Ir. The double hybrid ωB97M(2) can break down on Ni and Co complexes: it gives 4.0 eV for Ni(CO)4 → Ni + 4 CO, over twice CCSD(T)'s 1.9. No scored case had Co.", "enthalpy_at_25_°C_eV": {"ωB97M-V": -0.1, "ωB97M(2)": 1.57}}}, "doses": [{"dose": "Co(EtCp)2", "sum": "Co(EtCp)2(g) + 2 Si* → CoSi2(s) + 2 cyclo[C(CHCH3)CHCHCHCH](g) + H2(g)", "steps": [{"step": "Co(EtCp)2(g) → Co(EtCp)2*", "rev-vdW-DF2": [-1.75, 0.0, 3.7, 3.7, 3.6], "r²SCAN+rVV10": [-1.74, 0.0, 3.7, 3.7, 3.6], "optB88-vdW": [-1.89, 0.0, 3.7, 3.7, 3.6], "RPBE": [-0.47, 0.0, 1.4, 0.8, 0.5]}, {"step": "Co(EtCp)2* → Co(cyclo[C(CHCH3)CHCHCHCH])(EtCp)* + H*", "rev-vdW-DF2": [0.11, 0.92, 3.9, 5.4, 6.4], "r²SCAN+rVV10": [-0.15, 0.92, 3.9, 5.4, 6.4], "optB88-vdW": [0.26, 1.03, 2.7, 4.4, 5.6], "RPBE": [1.45, 1.45, -2.8, -0.4, 1.3], "bonds_at_the_saddle": "C–H 1.57 Å", "log10_prefactor": 13.5}, {"step": "Co(cyclo[C(CHCH3)CHCHCHCH])(EtCp)* → Co(EtCp)* + cyclo[C(CHCH3)CHCHCHCH]*", "rev-vdW-DF2": [-1.92, 7.5, 8.6, 9.4], "r²SCAN+rVV10": [-2.1, 0.5, 8.7, 9.6, 10.3], "optB88-vdW": [-1.89, 0.49, 8.8, 9.7, 10.3], "RPBE": [-2.22, 0.46, 9.1, 9.9, 10.5], "bonds_at_the_saddle": "Co–C 2.64 Å", "log10_prefactor": 14.0}, {"step": "Co(EtCp)* → Co* + (EtCp)*", "rev-vdW-DF2": [-0.3, 0.36, 9.8, 10.4, 10.8], "r²SCAN+rVV10": [-0.31, 0.49, 8.4, 9.2, 9.8], "optB88-vdW": [-0.13, 0.48, 8.5, 9.3, 9.9], "RPBE": [-0.07, 0.59, 7.3, 8.3, 9.1], "bonds_at_the_saddle": "Co–C 2.79 Å", "log10_prefactor": 13.5}, {"step": "(EtCp)* → cyclo[C(CHCH3)CHCHCHCH]* + H*", "rev-vdW-DF2": [-0.24, 0.14, 10.9, 11.0, 11.0], "r²SCAN+rVV10": [-0.39, 0.07, 11.6, 11.5, 11.5], "optB88-vdW": [-0.23, 0.19, 10.4, 10.5, 10.6], "RPBE": [0.2, 0.58, 6.2, 7.0, 7.6], "bonds_at_the_saddle": "C–H 1.54 Å", "log10_prefactor": 12.2}, {"step": "cyclo[C(CHCH3)CHCHCHCH]* → cyclo[C(CHCH3)CHCHCHCH](g)", "times": "2", "rev-vdW-DF2": [2.22, 2.22, -3.1, 0.9, 3.8], "r²SCAN+rVV10": [2.59, 2.59, -7.1, -2.3, 1.0], "optB88-vdW": [2.15, 2.15, -2.3, 1.6, 4.3], "RPBE": [0.53, 0.53, 13.0, 13.1, 13.1], "log10_prefactor": 20.5}, {"step": "2 H* → H2*", "rev-vdW-DF2": [0.13, 0.34, 10.7, 11.4, 11.8], "r²SCAN+rVV10": [0.29, 0.49, 9.2, 10.1, 10.7], "optB88-vdW": [0.09, 0.34, 10.7, 11.4, 11.8], "RPBE": [0.07, 0.31, 11.1, 11.7, 12.1], "bonds_at_the_saddle": "H–H 1.38 Å", "log10_prefactor": 14.4}, {"step": "H2* → H2(g)", "rev-vdW-DF2": [0.39, 0.39, 11.3, 11.8, 12.2], "r²SCAN+rVV10": [0.52, 0.52, 9.9, 10.7, 11.2], "optB88-vdW": [0.36, 0.36, 11.6, 12.1, 12.4], "RPBE": [0.22, 0.22, 13.0, 13.1, 13.1], "log10_prefactor": 15.3}, {"step": "Co* → Co(s)", "reaction_energy_eV": {"rev-vdW-DF2": 1.18, "r²SCAN+rVV10": 1.08, "optB88-vdW": 1.07, "RPBE": 1.26}}, {"step": "Co(s) + Si* → CoSi(s)", "reaction_energy_eV": {"rev-vdW-DF2": -1.18, "r²SCAN+rVV10": -0.94, "optB88-vdW": -1.02, "RPBE": -1.03}}, {"step": "CoSi(s) + Si* → CoSi2(s)", "reaction_energy_eV": {"rev-vdW-DF2": -0.18, "r²SCAN+rVV10": -0.16, "optB88-vdW": -0.19, "RPBE": -0.08}}]}, {"dose": "SiH4", "sum": "2 SiH4(g) → 4 H2(g) + 2 Si*", "steps": [{"step": "SiH4(g) → SiH3* + H*", "times": "2", "note": "No minimum was found for SiH4*, whose pieces stand for it.", "rev-vdW-DF2": [-1.28, 0.0, 5.2, 5.1, 5.1], "r²SCAN+rVV10": [-1.64, 0.0, 5.2, 5.1, 5.1], "optB88-vdW": [-1.17, 0.0, 5.2, 5.1, 5.1], "RPBE": [-0.72, 0.0, 5.2, 5.1, 5.1]}, {"step": "SiH3* → SiH2* + H*", "times": "2", "rev-vdW-DF2": [0.03, 0.17, 11.9, 12.2, 12.4], "r²SCAN+rVV10": [-0.13, 0.16, 12.1, 12.3, 12.5], "optB88-vdW": [0.15, 0.2, 11.6, 11.9, 12.2], "RPBE": [0.06, 0.19, 11.7, 12.0, 12.3], "bonds_at_the_saddle": "Si–H 2.33 Å", "log10_prefactor": 13.7}, {"step": "SiH2* → SiH* + H*", "times": "2", "rev-vdW-DF2": [-0.36, 0.02, 12.9, 12.9, 12.9], "r²SCAN+rVV10": [-0.53, 0.0, 13.0, 13.1, 13.1], "optB88-vdW": [-0.28, 0.09, 12.2, 12.3, 12.4], "RPBE": [-0.4, 0.0, 13.0, 13.1, 13.1], "bonds_at_the_saddle": "Si–H 2.02 Å", "log10_prefactor": 13.1}, {"step": "SiH* → Si* + H*", "times": "2", "rev-vdW-DF2": [0.36, 0.63, 7.0, 8.1, 8.9], "r²SCAN+rVV10": [0.41, 0.77, 5.5, 6.9, 7.9], "optB88-vdW": [0.27, 0.56, 7.8, 8.8, 9.5], "RPBE": [0.41, 0.68, 6.4, 7.7, 8.5], "bonds_at_the_saddle": "Si–H 2.20 Å", "log10_prefactor": 13.7}, {"step": "2 H* → H2*", "times": "4", "values": "as above"}, {"step": "H2* → H2(g)", "times": "4", "values": "as above"}]}]}, "competing_reactions": {"fastest_steps_of_each_reactant_and_ligand": {"Co(EtCp)2*": [{"step": "Co(EtCp)2* → Co(cyclo[C(CHCH3)CHCHCHCH])(EtCp)* + H*", "values": "as above"}, {"step": "Co(EtCp)2* → Co(EtCp)2(g)", "rev-vdW-DF2": [1.75, 1.75, 1.6, 4.6, 6.7], "r²SCAN+rVV10": [1.74, 1.74, 1.7, 4.7, 6.8], "optB88-vdW": [1.89, 1.89, 0.2, 3.4, 5.7], "RPBE": [0.47, 0.47, 13.0, 13.1, 13.1], "log10_prefactor": 20.0}, {"step": "Co(EtCp)2* + H* → Co(EtCp)* + EtCpH*", "note": "Its top is the highest of several saddles.", "rev-vdW-DF2": [-1.86, 1.65, -3.8, -0.9, 1.1], "r²SCAN+rVV10": [-2.09, 1.51, -2.3, 0.3, 2.2], "optB88-vdW": [-1.77, 1.67, -4.1, -1.1, 0.9], "RPBE": [-0.87, 2.05, -8.1, -4.4, -1.9], "bonds_at_the_saddle": "Co–C 2.01 Å, C–H 2.88 Å", "log10_prefactor": 13.6}], "(EtCp)*": [{"step": "(EtCp)* → cyclo[C(CHCH3)CHCHCHCH]* + H*", "values": "as above"}, {"step": "(EtCp)* → CH3CH2CCHCHCHCH*", "rev-vdW-DF2": [0.03, 0.79, 4.5, 5.8, 6.8], "r²SCAN+rVV10": [-0.14, 0.57, 6.8, 7.8, 8.4], "optB88-vdW": [0.09, 0.91, 3.1, 4.7, 5.9], "RPBE": [0.34, 0.97, 2.5, 4.2, 5.4], "bonds_at_the_saddle": "C–C 2.11 Å", "log10_prefactor": 12.8}]}, "the_precursor_alone": {"about": "One dose and purge of the precursor on the clean face at 400 °C, in rev-vdW-DF2's simulation.", "gases_given_off_less_taken_up_per_nm2": {"H2(g)": 6.6, "Co(EtCp)2(g)": -1.2, "cyclo[C(CHCH3)CHCHCHCH](g)": 0.012}, "left_on_each_nm2": {"Si*": 7.0, "Co*": 3.9, "cyclo[CCCHCHCH]*": 1.6, "CCC*": 0.89, "cyclo[C(CCH2)CCHCHCH]*": 0.82, "C2*": 0.17}, "one_of_its_routes": "Co(EtCp)2(g) → Co* + 2 cyclo[C(CCH2)CCHCHCH]* + 4 H2(g)", "steps": [{"step": "Co(EtCp)2(g) → Co(EtCp)2*", "values": "as above"}, {"step": "Co(EtCp)2* → Co(cyclo[C(CHCH3)CHCHCHCH])(EtCp)* + H*", "values": "as above"}, {"step": "Co(cyclo[C(CHCH3)CHCHCHCH])(EtCp)* → Co(EtCp)* + cyclo[C(CHCH3)CHCHCHCH]*", "values": "as above"}, {"step": "Co(EtCp)* → Co* + (EtCp)*", "values": "as above"}, {"step": "(EtCp)* → cyclo[C(CHCH3)CHCHCHCH]* + H*", "values": "as above"}, {"step": "cyclo[C(CHCH3)CHCHCHCH]* → cyclo[C(CCH3)CHCHCHCH]* + H*", "times": "2", "rev-vdW-DF2": [0.05, 1.08, 3.7, 5.6, 6.9], "r²SCAN+rVV10": [-0.06, 1.05, 4.1, 5.8, 7.1], "optB88-vdW": [0.06, 1.19, 2.6, 4.6, 6.1], "RPBE": [0.1, 1.15, 3.1, 5.0, 6.4], "bonds_at_the_saddle": "C–H 1.89 Å", "log10_prefactor": 15.1}, {"step": "cyclo[C(CCH3)CHCHCHCH]* → cyclo[C(CCH2)CHCHCHCH]* + H*", "times": "2", "rev-vdW-DF2": [0.59, 0.85, 4.1, 5.5, 6.6], "r²SCAN+rVV10": [0.51, 0.79, 4.7, 6.1, 7.0], "optB88-vdW": [0.68, 0.98, 2.7, 4.4, 5.6], "RPBE": [0.72, 0.97, 2.9, 4.6, 5.7], "bonds_at_the_saddle": "C–H 1.59 Å", "log10_prefactor": 13.0}, {"step": "cyclo[C(CCH2)CHCHCHCH]* → cyclo[C(CCH2)CCHCHCH]* + H*", "times": "2", "rev-vdW-DF2": [-0.05, 0.68, 7.6, 8.8, 9.6], "r²SCAN+rVV10": [-0.12, 0.68, 7.6, 8.8, 9.6], "optB88-vdW": [-0.09, 8.4, 9.4, 10.1], "RPBE": [-0.2, 0.48, 9.7, 10.5, 11.1], "bonds_at_the_saddle": "C–H 1.67 Å", "log10_prefactor": 14.8}, {"step": "2 H* → H2*", "times": "4", "values": "as above"}, {"step": "H2* → H2(g)", "times": "4", "values": "as above"}]}, "by_thermodynamics": {"about": "Each reactant's most favourable overall reaction by itself or with the film, whatever its rate, among the calculated solids and this network's gases, by rev-vdW-DF2's free energy at 300 °C.", "Co(EtCp)2": {"reaction": "15 CoSi2(s) + Co(EtCp)2(g) → 16 CoSi(s) + 14 SiC(s) + 9 H2(g)", "electronic energy, and free energy at 200, 300 and 400 °C with each gas at 1 bar, in eV": {"rev-vdW-DF2": [-6.59, -11.88, -12.59, -13.29], "r²SCAN+rVV10": [-6.33, -11.62, -12.33, -13.03], "optB88-vdW": [-7.06, -12.35, -13.06, -13.76], "RPBE": [-2.45, -7.74, -8.45, -9.15]}, "agreement": "The functionals agree on the sign at 300 °C, where they differ by up to 4.61 eV, or 40% of its mean size."}, "SiH4": {"reaction": "SiH4(g) → Si(s) + 2 H2(g)", "electronic energy, and free energy at 200, 300 and 400 °C with each gas at 1 bar, in eV": {"rev-vdW-DF2": [-0.24, -0.74, -0.84, -0.94], "r²SCAN+rVV10": [-0.18, -0.69, -0.78, -0.88], "optB88-vdW": [-0.2, -0.7, -0.8, -0.9], "RPBE": [0.0, -0.51, -0.6, -0.7]}, "agreement": "The functionals agree on the sign at 300 °C, where they differ by up to 0.24 eV, or 32% of its mean size."}}, "decomposition_in_the_gas": {"method": "Single points in Gaussian bases in our DFT code, on PBE0-D3(BJ) structures, for the single steps that a search with the learned potential OrbMol-v2 found likeliest. Saddles have transition-state theory's rates, and bonds that break without one a ceiling, from rejoining at every collision. The rates are for 10 Pa of the vapour in 100 Pa of N2, and are forward ones alone, so less is lost where the products rejoin. Surfaces, chains and routes of several steps aren't counted, and can be far faster. Against 5 measured rates of silanes' and aluminium alkyls' eliminations at high pressure, the rates were off by a mean factor of 18.1 in ωB97M-V, 19.8 in PBE0-D3(BJ) and 86.0 in r²SCAN-D4. As free-energy barriers, in ωB97M-V, 8 differences between them of over 0.2 eV (0.68 on average) were 29% off, and 100% had the right sign. So ωB97M-V missed our pass mark (tenfold, with differences under 50% off and 85% right in sign). No transition metal's rate was checked, nor the slowing at low pressure. These rates aren't in the simulation.", "Co(EtCp)2": {"fastest_at_400_°C": "Co(EtCp)2 → Co(cyclo[C(CH2)CHCHCHCH])(EtCp) + CH3", "doubts": ["Some of these results are doubtful; see the notes after them."], "log10 of a ceiling on the calculated channels' forward rate per second at 200, 300 and 400 °C": {"ωB97M-V": [-14.2, -8.6, -4.6], "PBE0-D3(BJ)": [-12.2, -7.0, -3.3], "r²SCAN-D4": [-6.2, -2.0, 0.9], "ωB97M(2)": [-1.8, 1.6, 4.0]}, "notes_on_the_results": {"doubts": ["The energy of Co(EtCp)2 → Co(cyclo[C(CH2)CHCHCHCH])(EtCp) + CH3 by ωB97M(2) lies 40 kJ/mol outside the other functionals' 238 to 310 (all electronic). Either side may be wrong."]}}, "SiH4": {"fastest_at_400_°C": "SiH4 → SiH2 + H2", "doubts": ["This molecule is one of the check's. At 837 °C and high pressure, ωB97M-V's rate for single molecules is 7.4 times too slow."], "log10 of the calculated channels' forward rate per second at 200, 300 and 400 °C": {"ωB97M-V": [-13.9, -9.4, -6.3], "PBE0-D3(BJ)": [-14.8, -10.2, -6.9], "r²SCAN-D4": [-15.2, -10.5, -7.2], "ωB97M(2)": [-14.9, -10.2, -7.0], "CCSD(T)": [-14.4, -9.8, -6.7]}}}}, "simulated_growth": {"about": "Simulated every 25 °C. Growth is the metal's atoms a nm² in the last cycle, and counts from 0.15. It's unlimited, as in chemical vapour deposition, if it's over 30 or if a dose of the precursor by itself still deposits over a quarter as much after 200 to 1,900 s of it, on the shared steps, which lack any traps or routes that this cycle's add. That deposit may then still be changing, by tenfold or more. What one reactant deposits otherwise is named at about that share, and etching is a net loss of the metal. Such rates assume an endless supply of gas. Self-limited growth needn't be saturated, since the cycle may clear the residues that stop a reactant by itself. A window is where growth is self-limited, the metal's share of the deposit is within 9 at.% of the film's, the precursor doesn't go on depositing with its residues, and no foreign solid is named. One is named only if it's favoured at the end of every dose (in unlimited growth, of the precursor's), among the elements and the incomplete set of compounds, nearly all binary, that were calculated. The face also has to hold over one atom a nm² of each of its foreign elements, even if only in whole ligands, so a solid may be favoured within a window too. Of several, the one that gains most for each of its atoms is named, though another may be more stable. All four functionals put every checked deposition from a halide, a carbonyl or RuO4 too far uphill, by about half of its enthalpy's mean size, so a lack of growth, or etching, may be false even where they agree.", "doubt": "Any metal from the precursor by itself grows at this compound face's rates, though it would soon cover the face, so such growth may be false. The precursor's carbon has no sink in the model's main runs, so any that stays shuts the face, and limits the growth by assumption. A lack of deposition by the precursor alone, or a window's upper end, is therefore no sign that it's stable. In the other limit, if its carbon can also become graphite with no barrier, which may be too easy, the precursor alone first goes on depositing at 400 °C in rev-vdW-DF2. Only bare C atoms and chains become graphite, so any other fragments can jam the face, and delay that by over 100 K.", "rev-vdW-DF2": {"outcomes": {"50 °C": "no growth of CoSi2", "75 to 650 °C": "no growth of CoSi2, with solid SiC favoured"}, "°C": [100, 150, 200, 250, 300, 350, 400], "Co in a cycle": [0, 0, 0, 0, 0, 0, 0], "Si in a cycle": [0.0092, 0, 0, 0, 0, 0, 0], "Co from the precursor alone, with no sink for its carbon": [0, 0, 0, 0, 0, 0, 0], "Co from the precursor alone, if its residues can form solids, and its carbon graphite, with no barrier": [0, 0, 0, 0, 0.0054, 0.017, 0.19], "still_changing_in_the_last_cycle": "100 and 550 to 575 °C", "C left in broken ligands by its first dose": [17, 17, 17, 17, 17, 17, 17], "at_400_°C_where_the_cycles_give_no_growth": {"left_on_each_nm2": {"Si*": 15, "CCC*": 1.7, "cyclo[CCCHCHCH]*": 1.5, "CHCHCCC*": 1.1}}}, "r²SCAN+rVV10": {"outcomes": {"50 to 75 °C": "no growth of CoSi2", "100 to 650 °C": "no growth of CoSi2, with solid SiC favoured"}, "°C": [100, 150, 200, 250, 300, 350, 400], "Co in a cycle": [0, 0, 0, 0, 0, 0, 0], "Si in a cycle": [0, 0, 0, 0, 0, 0, 0], "Co from the precursor alone, with no sink for its carbon": [0, 0, 0, 0, 0, 0, 0], "Co from the precursor alone, if its residues can form solids, and its carbon graphite, with no barrier": [0, 0, 0, 0, 0, 0.036, 0.63], "still_changing_in_the_last_cycle": "75 °C", "C left in broken ligands by its first dose": [17, 17, 17, 17, 17, 17, 17], "at_400_°C_where_the_cycles_give_no_growth": {"left_on_each_nm2": {"Si*": 15, "CHCHCCC*": 2.4, "CCC*": 1.4, "C2*": 0.22}, "most_limiting_step": "The face is still slowly filling with C, of which the doses remove less than they bring."}}, "optB88-vdW": {"outcomes": {"50 °C": "no growth of CoSi2", "75 to 450 °C": "no growth of CoSi2, with solid SiC favoured", "475 to 500 °C": "no growth of CoSi2, with solid C favoured", "525 to 650 °C": "no growth of CoSi2, with solid C favoured; the precursor by itself deposits more if its residues can form Co3C (which is unstable to its elements at 300 °C, and so stands for an impure film)"}, "°C": [100, 150, 200, 250, 300, 350, 400], "Co in a cycle": [0, 0, 0, 0, 0.0072, 0, 0], "Si in a cycle": [0, 0, 0, 0, 0.014, 0, 0], "Co from the precursor alone, with no sink for its carbon": [0, 0, 0, 0, 0, 0.014, 0], "Co from the precursor alone, if its residues can form solids, and its carbon graphite, with no barrier": [0, 0, 0, 0, 0.022, 0.026, 0.11], "still_changing_in_the_last_cycle": "325 and 500 to 650 °C", "C left in broken ligands by its first dose": [17, 17, 17, 17, 17, 17, 17], "at_400_°C_where_the_cycles_give_no_growth": {"left_on_each_nm2": {"Si*": 15, "cyclo[CCCHCHCH]*": 2.1, "CCC*": 1.6, "CHCHCCC*": 0.53}}}, "RPBE": {"outcomes": {"50 to 650 °C": "no growth of CoSi2"}, "°C": [100, 150, 200, 250, 300, 350, 400], "Co in a cycle": [0, 0, 0, 0, 0, 0, 0], "Si in a cycle": [0.0081, 0, 0, 0, 0, 0, 0], "Co from the precursor alone, with no sink for its carbon": [0, 0, 0, 0, 0, 0, "etches all within reach"], "Co from the precursor alone, if its residues can form solids, and its carbon graphite, with no barrier": [0, 0, 0, 0, 0, 0, 0], "still_changing_in_the_last_cycle": "100 to 125 °C", "C left in broken ligands by its first dose": [0, 0, 0, 0, 0, 0, 0], "at_400_°C_where_the_cycles_give_no_growth": {"left_on_each_nm2": {"Si*": 15}}}, "rev-vdW-DF2, if every adsorbate crowds every other": {"50 to 650 °C": "no growth of CoSi2"}}, "one_simulated_cycle": {"about": "Cycle 100 of rev-vdW-DF2's simulation at 400 °C, on each nm². Only the largest amounts are given.", "doses": [{"dose": "Co(EtCp)2", "gases_given_off_less_taken_up": {}, "left_after_its_purge": {"Si*": 15, "CCC*": 1.7, "cyclo[CCCHCHCH]*": 1.5, "CHCHCCC*": 1.1}, "change_in_solids": {}}, {"dose": "SiH4", "gases_given_off_less_taken_up": {}, "left_after_its_purge": {"Si*": 15, "CCC*": 1.7, "cyclo[CCCHCHCH]*": 1.5, "CHCHCCC*": 1.1}, "change_in_solids": {}}]}, "simulated_window_up_to_400_°C": {"rev-vdW-DF2": "none", "r²SCAN+rVV10": "none", "optB88-vdW": "none", "RPBE": "none", "agreement": "No functional has one.", "rev-vdW-DF2, if every adsorbate crowds every other": "none"}}